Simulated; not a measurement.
{"material": "amorphous Ni₆₇Zr₃₃", "nominal_atomic_percent": {"Ni": 67.0, "Zr": 33.0}, "how_its_cells_were_made": "The learned potential PET-MAD-S 1.6 cooled 6 melts of about 100 atoms (starting temperature 1800 to 2000 K) at 14 to 16 K/ps, with its pressure corrected to DFT's, to 45% of their starting temperature, and then to 300 K in a few ps. VASP, in r²SCAN at one k-point, without spin, then relaxed each glass's atoms and volume at 0 K. So fast a quench leaves more disorder than a real glass has, and the composition may really crystallise or unmix.", "cell": "Number 6 of 6. One cell's values scatter about the glass's.", "atoms_in_the_cell": {"Ni": 67, "Zr": 33}, "structure": {"method": "A learned potential's quench, relaxed in r²SCAN by VASP.", "cubic_cell_side_angstrom": 11.24, "positions_angstrom": {"Ni": [[3.56, 8.05, 6.41], [5.75, 2.88, 6.65], [10.9, 5.23, 10.26], [0.17, 0.46, 3.25], [9.41, 9.13, 7.6], [2.59, 4.25, 4.52], [3.92, 0.23, 5.39], [7.48, 1.31, 2.09], [6.25, 2.74, 10.45], [0.95, 9.33, 10.58], [5.97, 3.28, 2.27], [3.9, 1.03, 7.64], [1.07, 2.14, 9.94], [1.69, 6.99, 10.02], [3.65, 2.53, 5.78], [1.29, 5.24, 2.71], [0.88, 2.98, 1.52], [10.49, 9.35, 4.17], [4.31, 8.64, 2.85], [0.28, 9.39, 1.9], [4.27, 10.96, 3.09], [10.49, 1.45, 6.1], [10.43, 5.32, 7.76], [4.05, 4.81, 6.8], [6.85, 10.66, 0.43], [9.87, 9.48, 0.11], [7.02, 9.59, 7.54], [6.19, 0.44, 6.64], [5.32, 9.23, 10.01], [1.33, 1.2, 7.82], [4.19, 7.1, 10.79], [6.61, 6.73, 10.27], [7.41, 7.75, 6.17], [0.09, 7.13, 0.72], [0.67, 5.58, 5.32], [6.45, 10.24, 2.78], [9.84, 4.01, 5.8], [4.54, 10.02, 0.85], [8.18, 6.96, 8.32], [4.31, 6.29, 2.06], [1.09, 8.18, 5.64], [9.8, 2.08, 1.92], [3.05, 8.56, 9.0], [0.56, 7.39, 3.38], [7.33, 5.6, 1.84], [10.3, 2.94, 10.92], [1.31, 4.39, 8.94], [8.07, 2.15, 6.15], [2.77, 2.08, 0.39], [6.02, 7.17, 3.53], [7.9, 8.71, 4.02], [8.39, 0.45, 8.1], [4.71, 9.95, 7.72], [5.79, 4.56, 8.77], [1.5, 1.03, 5.37], [11.2, 10.41, 6.24], [2.42, 10.85, 1.51], [7.83, 6.07, 4.43], [3.44, 3.96, 2.14], [9.14, 1.33, 4.09], [7.97, 3.36, 0.93], [5.43, 6.56, 5.71], [10.12, 5.5, 3.82], [0.66, 8.73, 7.99], [7.39, 2.67, 8.41], [3.57, 5.49, 9.24], [8.77, 6.98, 0.06]], "Zr": [[1.94, 6.44, 7.45], [8.26, 4.74, 9.95], [7.91, 9.23, 9.83], [0.08, 3.06, 3.93], [10.15, 4.82, 1.4], [10.45, 7.49, 9.46], [2.51, 8.12, 1.13], [5.95, 0.46, 9.2], [0.3, 0.56, 0.61], [8.52, 1.18, 10.77], [6.1, 1.32, 4.3], [2.96, 6.77, 4.26], [2.82, 1.79, 3.29], [2.9, 11.01, 10.04], [3.66, 2.95, 9.14], [2.06, 4.93, 0.22], [1.96, 9.9, 3.92], [5.03, 1.29, 1.05], [9.02, 10.6, 2.32], [8.16, 3.64, 3.67], [9.91, 7.24, 5.87], [10.01, 2.75, 8.23], [1.41, 3.43, 6.66], [2.36, 10.23, 6.99], [5.28, 4.8, 0.25], [5.41, 9.33, 5.16], [10.79, 10.96, 8.89], [5.39, 7.29, 8.15], [5.17, 4.51, 4.27], [7.48, 4.89, 6.73], [8.56, 10.62, 5.65], [6.31, 8.05, 1.16], [9.38, 7.57, 2.48]]}}, "density": {"method": "The volume that VASP's r²SCAN gave after the learned potential's quench.", "known_error": "Against 31 measured amorphous metals it was 3% high on average, and its root-mean-square error in a change was 9%.", "g_per_cm3": 8.12}, "resistivity": {"method": "Calculated by the Kubo–Greenwood formula, in r²SCAN without spin, by our plane-wave PAW DFT code, at 500 eV on a shifted 3×3×3 mesh. The formula's delta function is broadened to a half-width of 0.1 eV at 1/e of its height. The conductivity is averaged over the axes. The structure is VASP's relaxed one, with no thermal motion, so the temperature enters only by the Fermi function. Spin–orbit coupling, localisation beyond the cell, and a real sample's impurities, voids and surfaces are left out.", "known_error": "It narrowly missed our bar on 93 measured amorphous metals with under 40% of Mn, Fe and Co. It was about 10% low on average, and the root-mean-square error of the logarithm was 26% (32% among films), against 53% for one constant. By a split made afterwards, the 71 that are based on transition metals give 21% against 28%, with 83% of clearly different pairs in the right order, where our bar is 85%. All ten that measure over 300 µΩ cm came out at 0.4 to 0.7 of that. Only one of the 93 held nitrogen, and none was a boride or phosphide of an early transition metal.", "at_300_k_microohm_cm": 157.0, "at_other_broadenings_microohm_cm": {"0.05 eV": 174.0, "0.2 eV": 161.0, "0.4 eV": 162.0}, "notes_on_the_results": {"cautions": ["Among the checked alloys that were calculated at 100 to 200 µΩ cm, one constant did as well as this method (22%), so a small difference from another such alloy may not be real."]}}, "density_of_states": {"method": "Our sums over the same levels, in r²SCAN without spin, by our plane-wave PAW DFT code, each broadened by exp(−x²/s²) with s = 0.15 eV, and counting both spins.", "known_error": "It wasn't checked against measurements. A measured Sommerfeld coefficient is larger than the bare one, by the electrons' coupling to vibrations and spins.", "at_the_fermi_level_per_ev_and_atom": 0.73}, "run_times": ["r²SCAN ground state and Kubo–Greenwood sums in our DFT code (100 atoms): 232 s on 16 vCPUs (AMD EPYC)."]}